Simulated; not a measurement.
{"formula": "PdZn5", "space_group": "Cmmm", "property": "orbital make-up of the electronic states", "method": {"name": "r²SCAN, with Löwdin's projections of the states", "program": "our DFT code", "known_error": "In our tests on 61 crystals, our DFT code and VASP agreed within 0.05 eV on a centre and 1 point on a share nine times in ten, but another choice of orbitals often changes a share by 10 to 60% of itself, and typically moves a centre by 0.1 eV, or by 0.3 for an early metal's d and 0.7 for a metal's p."}, "notes": ["Our DFT code projects the states on free atoms' orbitals, made orthogonal by Löwdin's method, and our own script averages over energy, so counts and shares are approximate.", "A shell's centre is the mean energy of the middle 80% of its filled states, over all its element's atoms, and its marks are the means around their 10% and 90% points. Its count includes its share of the bonds, so a formally empty shell has one too.", "In our tests against measurement (in arXiv:1505.05245 and arXiv:2007.11150), r²SCAN put the d states of Zn and Cd 1.6 to 3.2 eV too high.", "Energies are from the Fermi level, and states are counted down to −12 eV, or −17 for Zn 3d. A shell may have gaps between its marks, so its centre is a mean and needn't be a level. Weight in a distant band can pull a mark far out, and the centre too.", "Densities of states are of both spins, and are converged to about 5%, except beside narrow peaks and in dips. Those at the Fermi level are averaged over about 0.1 eV, so beside a steep edge they take in its tail."], "caution": "Some of these results are doubtful; see the notes after them.", "structure": {"cell": {"a": 3.804, "b": 11.564, "c": 3.787}, "sites": [["Pd", "2a", 0, 0, 0], ["Zn", "2c", 0.5, 0, 0.5], ["Zn", "4i", 0, 0.3335, 0], ["Zn", "4j", 0, 0.1681, 0.5]], "relaxed_in": "r²SCAN", "starting_structure": "a calculated one from the Alexandria database"}, "values": {"filled_shells": {"Pd 4d": {"electrons_per_atom": 9.6, "centre_eV": -3.68, "lower_mark_eV": -5.7, "upper_mark_eV": -2.3}, "Zn 3d": {"electrons_per_atom": 10.0, "centre_eV": -7.94, "lower_mark_eV": -8.6, "upper_mark_eV": -7.3}}, "states_at_the_fermi_level_per_eV_per_atom": 0.24, "mean_states_per_eV_per_atom_in_ranges_from_the_fermi_level": {"−1.5 to 0 eV": 0.26, "−0.3 to 0 eV": 0.25, "0 to 0.3 eV": 0.23, "0 to 1.5 eV": 0.25}, "shares_at_the_fermi_level_percent": {"Pd 4d": 9, "Zn 3d": 2, "the rest": 89}, "states_at_the_fermi_level_per_eV_per_atom_of_its_element": {"Pd 4d": 0.12, "Zn 3d": 0.005}}, "ground_state": {"method": "r²SCAN", "program": "our DFT code", "energy_above_hull_meV_per_atom": 33, "magnetic_order": "none"}, "notes_on_the_results": {"notes": ["Within 1.5 eV of the Fermi level the density of states, per eV and atom and averaged over about 0.1 eV, is highest (0.31) at the upper end of that range. Within 1.5 eV of the Fermi level it is lowest (0.19) at +0.60 eV.", "The rest of the states lies in shells that aren't named, such as most elements' outer s, or in no orbital, as between the atoms. At the Fermi level it is so large that the named shells are a poor description. Most metals' empty p shells aren't projected on, so their neighbours' counts and shares take in part of that weight.", "The remaining notes are on the crystal's structure and ground state.", "Another structure of this formula, one from Alexandria in space group P-62m, lies 9 meV per atom below the crystal."]}, "run_times": {"this_property": ["Our DFT code, r²SCAN single point with density of states (6 atoms, 900 k-points, 5,508-point k-mesh for the density of states): 20 s on 16 vCPUs (AMD EPYC)."]}}